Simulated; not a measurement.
{"formula": "Y2ZnSe4", "space_group": "Fd-3m", "property": "Bader charges", "method": {"name": "r²SCAN+rVV10, with Bader's analysis of the density", "program": "our DFT code", "known_error": "In our tests on over 100 crystals, our DFT code's and VASP's mean charges of an element differed by 0.01 e in the median, and by about 0.3 e at most, in perchlorates, where our DFT code's match a calculation with all the electrons."}, "notes": ["A Bader charge is not an oxidation state: in a salt it's usually smaller, and in an alloy it also counts how the atoms share the space.", "Our own script averages the atoms' charges, and gives any maximum of the density on a bond between two like atoms of a non-metal or metalloid to those atoms.", "The remaining notes are on the crystal's structure and ground state.", "A real form can lie above another if it is made at high pressure or temperature. DFT can also misrank two forms, as r²SCAN puts rutile above anatase, and hcp Co above bcc."], "caution": "The crystal's structure or ground state is in some doubt; see the notes after the results.", "structure": {"origin_choice": 2, "cell": {"a": 11.412}, "sites": [["Y", "16c", 0, 0, 0], ["Zn", "8b", 0.375, 0.375, 0.375], ["Se", "32e", 0.2492, 0.2492, 0.2492]], "relaxed_in": "r²SCAN+rVV10", "starting_structure": "a calculated one from the Materials Project"}, "values": {"mean_charges_e": {"Y": 1.96, "Zn": 0.91, "Se": -1.21}, "mean_basin_volumes_Å3": {"Y": 14.9, "Zn": 15.4, "Se": 35.1}}, "ground_state": {"method": "r²SCAN+rVV10", "program": "our DFT code", "energy_above_hull_meV_per_atom": 47, "magnetic_order": "none"}, "notes_on_the_results": {"notes": ["The remaining notes are on the crystal's structure and ground state.", "Another structure of this formula, one built by analogy with a form of Y₂ZnS₄, in space group Pnma, lies 24 meV per atom below the crystal.", "At its size, the gap in r²SCAN+rVV10 is typically 20 to 40% too narrow, by our tests, and can be under half the real one."]}, "run_times": {"this_property": ["Our DFT code, r²SCAN+rVV10 single point with Bader charges (14 atoms, 5×5×5 k-mesh): 27 s on 4 vCPUs (AMD EPYC)."]}}